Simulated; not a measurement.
{"formula": "GeSe", "space_group": "Pnma", "property": "a dopant's or impurity's charge states, levels and formation energy", "of": {"defect": "interstitial Pd"}, "series": ["Guests between the atoms in GeSe (Pnma)", "Pd between the atoms in different crystals"], "results": {"r²SCAN+rVV10": {"method": {"name": "r²SCAN+rVV10 supercell at one k-point, searched from several starting structures in PBEsol, corrected for its size, and set against HSE06's band edges, with the energies of the states that are stable or nearly so from a larger supercell of 96 atoms at four k-points", "program": "VASP 6.6.1 for the supercells and the alignment of the band edges, and our DFT code for the host's permittivities, gap in HSE06 and competing phases, with our own scripts for the search, the relaxations and the size correction", "known_error": "As it's run here, against 10 measured levels of interstitials (all in Si or Ge), this method was 0.08 eV off on average, or 7% of the gap (18% at worst), where guessing mid-gap is 27% off. Any that it didn't find in the gap (2) count as at its edge. That passed our mark. As it's run here, against 33 measured levels of 4d and 5d metals on a site (21 in Si or Ge), this method was 0.18 eV off on average, or 14% of the gap (35% at worst), and mostly too high, where guessing mid-gap is 26% off. Any that it didn't find in the gap (5) count as at its edge. That passed our mark. The tests of the method as it's run here weren't blind: the calculation, and our rules for which values count, were refined after results on those cases had been seen, though nothing was fitted to them. Formation energies were checked only for 8 interstitial 3d metals in Si, and were 0.43 eV (16%) from measured ones on average, and mostly too low.", "formation_energies": "They are VASP's, all shifted by under 0.01 eV, which is our DFT code's difference from it on single points at a charge of 0, each with its own elements. That is because VASP's PAW files here are lighter."}, "values": {"host_band_gap_in_HSE06_eV": 1.36, "stable_charges": [2, 1, 0], "further_charges_may_be_stable": true, "transition_levels": [{"charges": "+2/+1", "above_valence_band_eV": 0.2, "below_conduction_band_eV": 1.16}, {"charges": "+1/0", "above_valence_band_eV": 0.34, "below_conduction_band_eV": 1.02}], "formation_energy_with_fermi_level_at_valence_band_top_eV": {"+3": 1.11, "+2": 0.81, "+1": 1.01, "0": 1.35, "-1": 2.75}, "formation_energy_with_fermi_level_in_mid_gap_eV": 1.35, "growth_for_these_energies": {"favours_the_defect": "most", "chemical_potentials_from_elements_at_0_K_eV": {"Pd": -0.91}, "in_equilibrium_with": ["the phases into which the crystal would decompose, in its place", "elemental Ge", "solid GeSe₂ from the Materials Project", "solid PdGeSe (structure by analogy)"]}, "unpaired_electrons": {"+2": 0, "+1": 1, "0": 0}}, "bader_charges": {"method": "Bader's partition of r²SCAN+rVV10's density in our DFT code, on VASP's structures and spins, in units of e. They are usually much smaller than formal charges.", "by_the_cell's_charge": {"+2": {"guest": -0.08, "nearest_neighbours": [{"element": "Ge", "count": 3, "mean_charge": 0.79, "in_the_perfect_crystal": 0.69}, {"element": "Se", "count": 3, "mean_charge": -0.61, "in_the_perfect_crystal": -0.69}]}, "+1": {"guest": -0.13, "nearest_neighbours": [{"element": "Ge", "count": 3, "mean_charge": 0.74, "in_the_perfect_crystal": 0.69}, {"element": "Se", "count": 2, "mean_charge": -0.63, "in_the_perfect_crystal": -0.69}]}, "0": {"guest": -0.18, "nearest_neighbours": [{"element": "Ge", "count": 3, "mean_charge": 0.7, "in_the_perfect_crystal": 0.69}, {"element": "Se", "count": 2, "mean_charge": -0.66, "in_the_perfect_crystal": -0.69}]}}}, "second_code": {"method": "Our DFT code repeated the stable states in r²SCAN+rVV10 as single points on VASP's structures and spins, with its own PAW files and its own energies of the elements. It then searched each for a lower electronic state, with the spin free and the atoms held. The structures, the band edges, any change in a larger supercell and any hydrogen-like estimate are taken from the first calculation, so those aren't checked.", "levels_above_valence_band": {"(+2/+1)": {"VASP_eV": 0.2, "dft_eV": 0.2, "difference_as_percent_of_the_gap": 0.4}, "(+1/0)": {"VASP_eV": 0.34, "dft_eV": 0.35, "difference_as_percent_of_the_gap": 0.6}}, "formation_energy_from_the_elements_in_mid_gap": {"VASP_eV": 0.44, "dft_eV": 0.44, "difference_as_percent": 0.9}, "search_by_charge": {"+2": "It found no state more than 0.05 eV lower.", "+1": "It found no state more than 0.05 eV lower.", "0": "It found no state more than 0.05 eV lower."}}, "g0w0": {"method": "Our DFT code ran G₀W₀ from r²SCAN, without spin–orbit coupling, on the host's own cell, with a k-mesh of 4×3×2, and on the defect's closed shells, with the supercell's 48 sites and one k-point. A closed shell's quasiparticle gives the level with the atoms held, and our own code corrects that for the cell's size, taking its charge as a point. VASP's energy of the relaxation that follows is added where an electron leaves, and subtracted where one arrives. A level that takes several electrons at once is the mean of its steps. These levels weren't converged in the cell's size or checked against measurements, and a d or f level can depend strongly on the functional from which G₀W₀ starts.", "host's_gap_eV": 1.49, "levels": {"(+2/+1)": {"r²SCAN+rVV10's_level_as_percent_of_HSE06's_gap": 15, "G₀W₀'s_level_above_its_valence_band_eV": 0.22, "as_percent_of_its_gap": 15, "steps": [{"from_charge": 2, "to_charge": 1, "G₀W₀'s_level_with_the_atoms_held_eV": 0.41, "r²SCAN+rVV10's_relaxation_energy_eV": 0.2, "further_fall_to_the_orientation_as_found_eV": 0.05, "note": "That relaxation is to the final state as relaxed again from its copy nearest the initial structure. The further fall is probably an artefact of this supercell and its k-point. It enters the level as a relaxation does, since the larger supercell's change counts from the orientation as found.", "change_in_a_larger_supercell_eV": 0.06}]}, "(+1/0)": {"r²SCAN+rVV10's_level_as_percent_of_HSE06's_gap": 25, "G₀W₀'s_level_above_its_valence_band_eV": 0.36, "as_percent_of_its_gap": 24, "steps": [{"from_charge": 0, "to_charge": 1, "G₀W₀'s_level_with_the_atoms_held_eV": 0.25, "r²SCAN+rVV10's_relaxation_energy_eV": 0.14, "change_in_a_larger_supercell_eV": -0.03}]}}}}, "HSE06": {"method": {"name": "HSE06 supercell at one k-point, with the atoms relaxed from where r²SCAN+rVV10 left them after a search in PBEsol, and corrected for its size, with r²SCAN+rVV10's changes of energy in a larger supercell of 96 atoms at four k-points", "program": "Our DFT code, after the semilocal runs in VASP 6.6.1, with our own scripts for the search, the relaxations and the size correction", "known_error": "As it's run here, against 9 measured levels of interstitials (all in Si or Ge), this method was 0.13 eV off on average, or 12% of the gap (28% at worst), where guessing mid-gap is 26% off. Any that it didn't find in the gap (2) count as at its edge. That missed our pass mark, since it lacked over a fifth of the levels. It gave no value for 1 more. As it's run here, against 33 measured levels of 4d and 5d metals on a site (21 in Si or Ge), this method was 0.12 eV off on average, or 10% of the gap (32% at worst), and mostly too high, where guessing mid-gap is 26% off. Any that it didn't find in the gap (6) count as at its edge. That passed our mark. The tests of the method as it's run here weren't blind: the calculation, and our rules for which values count, were refined after results on those cases had been seen, though nothing was fitted to them."}, "values": {"host_band_gap_eV": 1.37, "stable_charges": [2, 1, 0], "further_charges_may_be_stable": true, "transition_levels": [{"charges": "+2/+1", "above_valence_band_eV": 0.27, "below_conduction_band_eV": 1.09}, {"charges": "+1/0", "above_valence_band_eV": 0.38, "below_conduction_band_eV": 0.99}], "capture_of_a_carrier": {"doubt": "In r²SCAN+rVV10 a larger supercell with four k-points makes the relaxation energy 38% lower. If the defect's level is nearly degenerate, those four can hide a real Jahn–Teller distortion, and that cell's value may itself be too low. Neither cell's value is known to be right. This capture's own is the first cell's, so it and the distance, Huang–Rhys factor, barrier and emission that go with it can't be trusted. The zero-phonon line doesn't depend on it.", "charge_before": 1, "captures": "electron", "zero_phonon_line_eV": 0.99, "relaxation_energy_eV": 0.25, "mean_phonon_energy_meV": 18, "huang_rhys_factor": null, "classical_barrier_to_nonradiative_capture_eV": null, "emission_peak_if_radiative_eV": null, "emission_width_at_300_K_eV": null}}}, "DD-RSH-CAM": {"method": {"name": "DD-RSH-CAM supercell at one k-point, with the atoms relaxed from where r²SCAN+rVV10 left them after a search in PBEsol, and corrected for its size, with r²SCAN+rVV10's changes of energy in a larger supercell of 96 atoms at four k-points", "program": "Our DFT code, after the semilocal runs in VASP 6.6.1, with our own scripts for the search, the relaxations and the size correction", "known_error": "As it's run here, against 9 measured levels of interstitials (all in Si or Ge), this method was 0.23 eV off on average, or 20% of the gap (54% at worst), and mostly too high, where guessing mid-gap is 26% off. Any that it didn't find in the gap (2) count as at its edge. That missed our pass mark, since it lacked over a fifth of the levels. It gave no value for 1 more. As it's run here, against 31 measured levels of 4d and 5d metals on a site (21 in Si or Ge), this method was 0.17 eV off on average, or 13% of the gap (32% at worst), and mostly too high, where guessing mid-gap is 25% off. Any that it didn't find in the gap (6) count as at its edge. That passed our mark. It gave no value for 2 more. The tests of the method as it's run here weren't blind: the calculation, and our rules for which values count, were refined after results on those cases had been seen, though nothing was fitted to them."}, "values": {"host_band_gap_eV": 1.31, "stable_charges": [2, 1, 0], "further_charges_may_be_stable": true, "transition_levels": [{"charges": "+2/+1", "above_valence_band_eV": 0.25, "below_conduction_band_eV": 1.05}, {"charges": "+1/0", "above_valence_band_eV": 0.4, "below_conduction_band_eV": 0.91}], "capture_of_a_carrier": {"doubt": "In r²SCAN+rVV10 a larger supercell with four k-points makes the relaxation energy 38% lower. If the defect's level is nearly degenerate, those four can hide a real Jahn–Teller distortion, and that cell's value may itself be too low. Neither cell's value is known to be right. This capture's own is the first cell's, so it and the distance, Huang–Rhys factor, barrier and emission that go with it can't be trusted. The zero-phonon line doesn't depend on it.", "charge_before": 1, "captures": "electron", "zero_phonon_line_eV": 0.91, "relaxation_energy_eV": 0.23, "mean_phonon_energy_meV": 18, "huang_rhys_factor": null, "classical_barrier_to_nonradiative_capture_eV": null, "emission_peak_if_radiative_eV": null, "emission_width_at_300_K_eV": null}}}}, "formation_energy_from_the_elements_in_mid_gap": {"about": "The guest comes from its element at 0 K, and any atom that it replaces returns to its own, so no compound limits their chemical potentials. The Fermi level is in the middle of HSE06's gap, and each method has its own lowest charge there. The elements have r²SCAN's structures and magnetic orders in each method, but for weak moments and moves worth under 0.05 eV, and any change that r²SCAN found in a larger supercell is added in each. Unless it's noted otherwise, the r²SCAN and rev-vdW-DF2 values are VASP's, shifted by our DFT code's difference from it on single points in r²SCAN. The HSE06 value comes from the same code and supercells as its levels, with no dispersion forces. The rev-vdW-DF2 value comes from single points in VASP on r²SCAN's structures and spins, at each charge within 0.5 eV of the lowest in r²SCAN. HSE06's and rev-vdW-DF2's formation energies haven't been checked against measurements. HSE06's value rests on elemental Pd, and a hybrid is poorly suited to a metal with partly filled d bands.", "r²SCAN+rVV10": {"program": "VASP, shifted towards our DFT code", "charge": 0, "energy_eV": 0.44}, "HSE06": {"program": "our DFT code", "charge": 0, "energy_eV": 0.17, "by_charge_with_fermi_level_at_valence_band_top_eV": {"+2": -0.49, "+1": -0.21, "0": 0.17}}, "rev-vdW-DF2": {"program": "VASP, shifted towards our DFT code", "charge": 0, "energy_eV": 0.41}, "agreement": {"on_the_sign": "they agree", "spread_eV": 0.27, "spread_as_percent_of_the_mean_size": 79}}, "explaining_quantities": {"about": "These are for the first supercell, and the charges that came out stable, except those whose energy is only an estimate. Each functional relaxes from the last one's structure, and stops once it's predicted to gain under 8 meV more (16 in r²SCAN, after its first step), so distances may be a few hundredths of an Å off its own minimum, or still the last one's. One k-point can split bonds that should be equal, by as much as 6% for a soft centre in a narrow gap, and so a splitting of that size doesn't show a real distortion. A guest's move off its site may be false too. Orbitals are Kohn–Sham ones at the supercell's one k-point, which misses the band edges, and count from that functional's own valence-band top with no correction for the cell's charge, so they aren't transition levels. The nearest atoms needn't all be bonded.", "host_band_edges_on_r²SCAN+rVV10's_structure_with_the_mean_potentials_aligned": {"r²SCAN+rVV10": {"valence_band_top_eV": 0.0, "conduction_band_bottom_eV": 1.02}, "HSE06": {"valence_band_top_eV": -0.15, "conduction_band_bottom_eV": 1.21}}, "host_static_permittivity_in_r²SCAN_principal_values": [16.9, 17.6, 22.3], "r²SCAN+rVV10": {"moments_and_shares": "within VASP's atomic spheres", "by_charge": {"+2": {"nearest_atoms_Å": {"Ge": [2.46, 2.6], "Se": [2.54, 2.66, 2.86]}, "largest_move_of_a_host_atom_Å": 0.67, "the_cell's_moment_μB": 0, "highest_filled_orbital": {"eV": -0.11, "percent_on_the_guest": 22}, "lowest_empty_orbital": {"eV": 0.41, "percent_on_the_guest": 26}}, "+1": {"nearest_atoms_Å": {"Ge": [2.49, 2.5], "Se": [2.53, 2.69, 2.95]}, "largest_move_of_a_host_atom_Å": 0.6, "the_cell's_moment_μB": 1, "moment_on_the_guest_μB": 0.2, "highest_filled_orbital": {"eV": 0.23, "percent_on_the_guest": 21}, "lowest_empty_orbital": {"eV": 0.49, "percent_on_the_guest": 26}}, "0": {"nearest_atoms_Å": {"Ge": [2.45, 2.62], "Se": [2.49, 2.68, 2.93]}, "largest_move_of_a_host_atom_Å": 0.51, "the_cell's_moment_μB": 0, "highest_filled_orbital": {"eV": 0.2, "percent_on_the_guest": 22}, "lowest_empty_orbital": {"eV": 1.28, "percent_on_the_guest": 10}}}}, "HSE06": {"moments_and_shares": "Hirshfeld's and Voronoi's, in our DFT code", "by_charge": {"+2": {"nearest_atoms_Å": {"Ge": [2.46, 2.62], "Se": [2.5, 2.66, 2.9]}, "largest_move_of_a_host_atom_Å": 0.62, "the_cell's_moment_μB": 0, "highest_filled_orbital": {"eV": -0.17, "percent_on_the_guest": 9}, "lowest_empty_orbital": {"eV": 0.81, "percent_on_the_guest": 18}}, "+1": {"nearest_atoms_Å": {"Ge": [2.5, 2.52], "Se": [2.49, 2.69, 2.97]}, "largest_move_of_a_host_atom_Å": 0.53, "the_cell's_moment_μB": 1, "moment_on_the_guest_μB": 0.23, "highest_filled_orbital": {"eV": 0.23, "percent_on_the_guest": 13}, "lowest_empty_orbital": {"eV": 0.85, "percent_on_the_guest": 19}}, "0": {"nearest_atoms_Å": {"Ge": [2.46, 2.64], "Se": [2.47, 2.69, 2.94]}, "largest_move_of_a_host_atom_Å": 0.49, "the_cell's_moment_μB": 0, "highest_filled_orbital": {"eV": 0.21, "percent_on_the_guest": 14}, "lowest_empty_orbital": {"eV": 1.64, "percent_on_the_guest": 5}}}}, "DD-RSH-CAM": {"moments_and_shares": "Hirshfeld's and Voronoi's, in our DFT code", "by_charge": {"+2": {"nearest_atoms_Å": {"Ge": [2.47, 2.62], "Se": [2.51, 2.68, 2.9]}, "largest_move_of_a_host_atom_Å": 0.62, "the_cell's_moment_μB": 0, "highest_filled_orbital": {"eV": -0.18, "percent_on_the_guest": 6}, "lowest_empty_orbital": {"eV": 0.81, "percent_on_the_guest": 17}}, "+1": {"nearest_atoms_Å": {"Ge": [2.51, 2.53], "Se": [2.51, 2.7, 2.98]}, "largest_move_of_a_host_atom_Å": 0.54, "the_cell's_moment_μB": 1, "moment_on_the_guest_μB": 0.26, "highest_filled_orbital": {"eV": 0.18, "percent_on_the_guest": 11}, "lowest_empty_orbital": {"eV": 0.9, "percent_on_the_guest": 18}}, "0": {"nearest_atoms_Å": {"Ge": [2.46, 2.64], "Se": [2.48, 2.7, 2.95]}, "largest_move_of_a_host_atom_Å": 0.49, "the_cell's_moment_μB": 0, "highest_filled_orbital": {"eV": 0.18, "percent_on_the_guest": 12}, "lowest_empty_orbital": {"eV": 1.6, "percent_on_the_guest": 5}}}}}, "structure": {"host": {"relaxed_in": "r²SCAN+rVV10", "relaxed_by": "our DFT code", "cell": {"a": 10.967, "b": 3.797, "c": 4.549}, "sites": [["Ge", "4c", 0.1245, 0.25, 0.1161], ["Se", "4c", 0.3517, 0.25, 0.9891]], "starting_structure": "a measured one from the Crystallography Open Database"}, "defect_in_r²SCAN+rVV10": {"supercell_vectors_Å": [[0.0, -3.797, -9.098], [0.0, -11.391, 0.0], [-10.967, 0.0, -4.549]], "the_16_nearest_atoms_from_the_guest_by_charge_Å": {"+2": [["Ge", 1.55, 0.09, 1.76], ["Ge", -1.73, 1.72, 0.32], ["Se", -2.17, -0.14, -1.32], ["Ge", -1.61, -1.97, 0.49], ["Se", 1.54, -1.7, -1.35], ["Se", 1.55, 1.97, -1.38], ["Ge", 1.25, 0.13, -3.13], ["Se", -1.8, -0.08, 3.43], ["Se", 3.83, 0.14, 0.86], ["Se", 1.55, -1.83, 3.23], ["Se", 1.59, 2.01, 3.22], ["Ge", 1.14, -3.71, 1.46], ["Ge", 1.2, 3.86, 1.43], ["Se", -1.88, 3.69, -1.16], ["Se", -1.87, -3.88, -1.18], ["Ge", 4.06, -1.83, -0.77]], "+1": [["Ge", -1.57, 0.18, 1.77], ["Ge", 1.34, -1.98, 0.67], ["Ge", 1.61, 1.89, 0.34], ["Se", 2.1, 0.14, -1.39], ["Se", -1.65, -1.66, -1.32], ["Se", -1.66, 2.07, -1.3], ["Ge", -1.31, 0.22, -3.02], ["Se", 1.71, 0.08, 3.45], ["Se", -3.9, 0.15, 0.99], ["Se", -1.71, -1.74, 3.31], ["Ge", -1.29, -3.59, 1.57], ["Se", 1.71, -3.73, -1.16], ["Se", -1.7, 2.11, 3.3], ["Se", 3.81, -1.77, 1.11], ["Se", 1.75, 3.89, -1.2], ["Ge", -1.3, 3.98, 1.57]], "0": [["Ge", -1.48, 0.23, 1.85], ["Ge", 1.23, -1.93, 0.87], ["Se", 2.05, 0.43, -1.35], ["Ge", 1.48, 2.1, 0.52], ["Se", -1.68, -1.63, -1.3], ["Se", -1.62, 2.11, -1.22], ["Ge", -1.34, 0.26, -2.97], ["Se", 1.69, 0.23, 3.53], ["Se", -3.85, 0.23, 1.07], ["Se", 1.69, -3.56, -1.07], ["Ge", -1.33, -3.51, 1.7], ["Se", -1.75, -1.67, 3.42], ["Se", 3.73, -1.57, 1.15], ["Se", -1.71, 2.18, 3.37], ["Ge", 1.47, -1.69, -3.85], ["Ge", 1.46, 2.0, -3.74]]}}}, "notes": {"on all the methods": ["Charges from +3 to −2 were calculated, in a supercell of 48 atoms whose images lie 9.9 Å apart. There, at one mean-value k-point, away from Γ, VASP relaxed 163 defect structures with PBEsol, and then, with r²SCAN+rVV10, the best at each charge that the defect held. A relaxation stops, often at its first step in the second functional, once it is predicted to gain under 4 meV more in the first or 8 meV in the second (16 after its first step), and that gain is counted. One that runs out of steps may have up to 50 meV left. The size correction (after Kumagai and Oba) uses a static permittivity of 17 to 22 by axis. Of the structures in PBEsol, 120 began from random places, at charges of +3, +2, +1, 0 and −1, and 23 of these came to no usable end. An earlier best structure at each such charge was also relaxed further in PBEsol, towards a tolerance of 0.2 meV. Where PBEsol left other forms near the best there, the lowest few were relaxed in r²SCAN+rVV10 too. That stage, with its finds carried to nearby charges, lowered the first supercell's own state by 0.20 eV at +2, 0.11 eV at 0 and 0.35 eV at −1. Since the first supercell's size can decide between close structures, two more of them, at a charge of +1, were relaxed in r²SCAN+rVV10 in a larger one too. No clearly lower state came of that.", "Only its likeliest places and some random ones were calculated, so a lower one may have been missed.", "A guest that takes a host atom's site, and leaves that atom between the others, can count as this defect too, but the search often misses such forms. The values aren't compared with those of the two as separate defects, which may cost less.", "Only the nearest neighbours are listed, so longer bonds may be left out.", "Every value leaves out spin–orbit coupling, which in r²SCAN+rVV10 narrows the host's gap by 0.02 eV (2%).", "The host was relaxed with its symmetry kept. On a coarser k-mesh that both codes took, VASP's gap with the supercell's PAW files differs from our DFT code's in HSE06 by −0.004 eV (−0.3%), and in DD-RSH-CAM by +0.037 eV (+2.8%).", "DD-RSH-CAM's share of exact exchange comes from the electronic permittivity in r²SCAN, and wasn't made self-consistent. Fitted to the screening in the random-phase approximation on r²SCAN's bands, its inverse range is 1.23 Å⁻¹.", "The search can still miss a lower structure. In 91 settled defects of a random sample, twelve further random starting structures at each charge that they held lowered the least energy at some Fermi level by over 0.1 eV in 11, in r²SCAN's first supercell. The median of those falls was 0.4 eV (17% of the gap), and the largest 1.9 eV. Counting unstable charges too, 27 of 424 states fell by over 0.1 eV. This record's search had one more round than was tested there, and how often that still misses a structure wasn't measured.", "At a charge of +2, 0 and −1, the search's last stage replaced its earlier state, for a gain of under 0.5 eV. That earlier state could still be the lower in a larger supercell or a hybrid.", "To scale any error here, 0.1 eV is 7.4% of this crystal's gap in HSE06. The tests and other runs of ours that the methods' notes cite mostly used earlier builds of the programs."], "on r²SCAN+rVV10": ["Unless it is said below, a deep level stays put while those edges move, so its depth changes by that edge's shift.", "With r²SCAN+rVV10, VASP also relaxed the states that are stable or nearly so in a larger supercell, of 96 atoms whose images lie 14.2 Å apart, and corrected them likewise. That changed their energies by +0.13 eV at +3, −0.05 eV at +2, +0.01 eV at +1 and −0.02 eV at 0. In that cell they and the perfect crystal were last relaxed with four k-points in place of one, which by itself changed their energies by up to 0.02 eV. One more state was run in that cell, but at a charge of −1, a carrier that was held in the first cell didn't stay localised there by our test, which can be too strict, so its energy is less sure. The results include those changes, while the structures and the relaxation that follows a capture are the first cell's. Any other charge takes the change of the nearest one that was repeated. Counting from the valence-band top, the first cell alone gave (+2/+1) at 0.14 eV; (+1/0) at 0.37 eV.", "No negative state was found to be stable in the gap (though the crossing (0/−1) lies only 0.04 eV inside the conduction band).", "These energies put the crystal 12 meV per atom above its competing phases of other formulas, which is within the functional's error, so it is taken as level with them, which narrows the chemical potentials' range or fixes them. From its element at 0 K, whatever else that would form, it costs 0.91 eV less.", "The atoms then move, by 5.1 amu^½ Å in mass-weighted distance, and give 0.26 eV to phonons. Of that relaxation, 0.04 eV is the correction for the cell's size, mostly for the ions' polarisation beyond it. The motion and its forces are only those within the cell. By the forces that set off that motion, the phonons' mean energy is 16 meV. Any error in HSE06's gap passes into these energies. This isn't the light of a transition within Pd's own d or f shells, which wasn't calculated. In our tests of an earlier version of this method in GaN, emission peaks were 0.15 to 0.9 eV too low, or 4 to 26% of its gap. In r²SCAN+rVV10 a larger supercell with four k-points makes the relaxation energy 38% lower. If the defect's level is nearly degenerate, those four can hide a real Jahn–Teller distortion, and that cell's value may itself be too low. Neither cell's value is known to be right. This capture's own is the first cell's, so it and the distance, Huang–Rhys factor, barrier and emission that go with it can't be trusted. The zero-phonon line doesn't depend on it.", "At a charge of −2 at least one starting structure didn't settle, or moved atoms too far out for this cell, and is left out. Where Pd has a partly filled d or f shell, its levels are less sure, since r²SCAN misplaces such a shell. That near the valence-band top, and at so high a charge, (+2/+1) may not lie in the gap at all, given the error of the correction for the cell's size. The search stops at a charge of +3, though the defect may have more electrons to lose. So a level may be missing, and the formation energy too high where the Fermi level is low. Runs beyond it were made, but some didn't settle or moved atoms too far out for this cell.", "The charge +1 is stable by only 0.07 eV, which is within this method's error, so it may not be stable at all.", "The chemical potentials rest on energies at 0 K in r²SCAN+rVV10, by our DFT code, of the elements, the host and any competing phases, each relaxed within its symmetry and searched for lower magnetic states in small cells. Those phases were picked from lists of known and predicted crystals by earlier calculations and learned potentials' estimates, so one may have been missed. Unmeasured cells that seem to be only the host with a little of the guest weren't counted.", "The potentials depend on a compound of which our lists have no measured structure. If it isn't really so stable, the defect would usually cost less."], "on HSE06": ["Our DFT code then relaxed the perfect cell and six of the defect's structures in HSE06, on the same lattice but without dispersion forces. The perfect cell's atoms moved by up to 0.01 Å, which gained 0.01 eV, and the defect's structures were given the same moves beforehand. The valence-band top and the gap of 1.37 eV are HSE06's by our DFT code for the crystal's own cell, whose atoms were relaxed likewise, but on a k-mesh and with its symmetry kept. That widened the gap by 0.01 eV.", "At each structure's end our DFT code searched for a lower electronic state, with the net spin free. The atoms were held in that search, so it can miss a state that is lower only once they have moved. For the states that count it found none more than 0.03 eV lower.", "With r²SCAN+rVV10, VASP also relaxed the states that are stable or nearly so in a larger supercell, of 96 atoms whose images lie 14.2 Å apart, and corrected them likewise. That changed their energies by +0.13 eV at +3, −0.05 eV at +2, +0.01 eV at +1 and −0.02 eV at 0. In that cell they and the perfect crystal were last relaxed with four k-points in place of one, which by itself changed their energies by up to 0.02 eV. One more state was run in that cell, but at a charge of −1, a carrier that was held in the first cell didn't stay localised there by our test, which can be too strict, so its energy is less sure. HSE06 wasn't run in that cell, and its energies at those charges are given the same changes. Any other charge takes the change of the nearest one that was repeated.", "As the Fermi level rises through the gap, the defect's charge goes from +2 to +1, then 0. (+2/+1) lies 0.27 eV above the valence-band top and 1.09 eV below the conduction-band bottom. (+1/0) lies 0.38 eV above the valence-band top and 0.99 eV below the conduction-band bottom. No negative state was found to be stable in the gap (though the crossing (0/−1) lies only 0.10 eV inside the conduction band).", "Counting from the valence-band top, the study from r²SCAN+rVV10's energies, in HSE06's gap of 1.36 eV on r²SCAN's structure, has (+2/+1) at 0.20 eV; (+1/0) at 0.34 eV.", "At a charge of 0, it has 3 Ge at 2.40 to 2.64 Å and 2 Se at 2.47 to 2.69 Å.", "The defect's own relaxation in HSE06 gained 0.02 eV at +3, 0.04 eV at +2, 0.03 eV at +1, 0.03 eV at 0 and 0.06 eV at −1.", "At a charge of +1 the defect can capture an electron from the conduction-band bottom, which frees 0.99 eV. The atoms then move, by 4.9 amu^½ Å in mass-weighted distance, and give 0.25 eV to phonons. Of that relaxation, 0.04 eV is the correction for the cell's size, mostly for the ions' polarisation beyond it. The motion and its forces are only those within the cell. By the forces that set off that motion, the phonons' mean energy is 18 meV. Any error in HSE06's gap passes into these energies. This isn't the light of a transition within Pd's own d or f shells, which wasn't calculated. This hybrid's light, as it's calculated here, wasn't checked against measurement. In r²SCAN+rVV10 a larger supercell with four k-points makes the relaxation energy 38% lower. If the defect's level is nearly degenerate, those four can hide a real Jahn–Teller distortion, and that cell's value may itself be too low. Neither cell's value is known to be right. This capture's own is the first cell's, so it and the distance, Huang–Rhys factor, barrier and emission that go with it can't be trusted. The zero-phonon line doesn't depend on it.", "At a charge of −2 at least one starting structure didn't settle, or moved atoms too far out for this cell, and is left out. Where Pd has a partly filled d or f shell, its levels are less sure, since its starting structures and spins come from semilocal functionals, and a hybrid too can misplace such a shell. That near the valence-band top, and at so high a charge, (+2/+1) may not lie in the gap at all, given the error of the correction for the cell's size. The search stops at a charge of +3, though the defect may have more electrons to lose. So a level may be missing where the Fermi level is low. Runs beyond it were made, but some didn't settle or moved atoms too far out for this cell.", "The charge +1 is stable by only 0.05 eV, which is within this method's error, so it may not be stable at all."], "on DD-RSH-CAM": ["Our DFT code then relaxed the perfect cell and six of the defect's structures in DD-RSH-CAM, on the same lattice but without dispersion forces. The perfect cell's atoms moved by up to 0.01 Å, which gained 0.01 eV, and the defect's structures were given the same moves beforehand. The valence-band top and the gap of 1.31 eV are DD-RSH-CAM's by our DFT code for the crystal's own cell, whose atoms were relaxed likewise, but on a k-mesh and with its symmetry kept. That hardly changed the gap. DD-RSH-CAM's share of exact exchange falls from 100% at short range to 8% at long range, which is the inverse of the crystal's electronic permittivity, and is half way between at 0.4 Å.", "At each structure's end our DFT code searched for a lower electronic state, with the net spin free. The atoms were held in that search, so it can miss a state that is lower only once they have moved. For the states that count it found none more than 0.03 eV lower.", "With r²SCAN+rVV10, VASP also relaxed the states that are stable or nearly so in a larger supercell, of 96 atoms whose images lie 14.2 Å apart, and corrected them likewise. That changed their energies by +0.13 eV at +3, −0.05 eV at +2, +0.01 eV at +1 and −0.02 eV at 0. In that cell they and the perfect crystal were last relaxed with four k-points in place of one, which by itself changed their energies by up to 0.02 eV. One more state was run in that cell, but at a charge of −1, a carrier that was held in the first cell didn't stay localised there by our test, which can be too strict, so its energy is less sure. DD-RSH-CAM wasn't run in that cell, and its energies at those charges are given the same changes. Any other charge takes the change of the nearest one that was repeated.", "As the Fermi level rises through the gap, the defect's charge goes from +2 to +1, then 0. (+2/+1) lies 0.25 eV above the valence-band top and 1.05 eV below the conduction-band bottom. (+1/0) lies 0.40 eV above the valence-band top and 0.91 eV below the conduction-band bottom. No negative state was found to be stable in the gap (though the crossing (0/−1) lies only 0.12 eV inside the conduction band).", "Counting from the valence-band top, the study from r²SCAN+rVV10's energies, in HSE06's gap of 1.4 eV, has (+2/+1) at 0.20 eV; (+1/0) at 0.34 eV.", "At a charge of +1, with one unpaired electron, it has 3 Ge at 2.40 to 2.53 Å and 2 Se at 2.51 to 2.70 Å. At a charge of 0, it has 3 Ge at 2.40 to 2.64 Å and 2 Se at 2.48 to 2.70 Å.", "The defect's own relaxation in DD-RSH-CAM gained 0.02 eV at +3, 0.03 eV at +2, 0.03 eV at +1, 0.03 eV at 0 and 0.03 eV at −1.", "At a charge of +1 the defect can capture an electron from the conduction-band bottom, which frees 0.91 eV. The atoms then move, by 5.0 amu^½ Å in mass-weighted distance, and give 0.23 eV to phonons. Of that relaxation, 0.04 eV is the correction for the cell's size, mostly for the ions' polarisation beyond it. The motion and its forces are only those within the cell. By the forces that set off that motion, the phonons' mean energy is 18 meV. Any error in DD-RSH-CAM's gap passes into these energies. This isn't the light of a transition within Pd's own d or f shells, which wasn't calculated. This hybrid's light, as it's calculated here, wasn't checked against measurement. In r²SCAN+rVV10 a larger supercell with four k-points makes the relaxation energy 38% lower. If the defect's level is nearly degenerate, those four can hide a real Jahn–Teller distortion, and that cell's value may itself be too low. Neither cell's value is known to be right. This capture's own is the first cell's, so it and the distance, Huang–Rhys factor, barrier and emission that go with it can't be trusted. The zero-phonon line doesn't depend on it.", "At a charge of −2 at least one starting structure didn't settle, or moved atoms too far out for this cell, and is left out. Where Pd has a partly filled d or f shell, its levels are less sure, since its starting structures and spins come from semilocal functionals, and a hybrid too can misplace such a shell. That near the valence-band top, and at so high a charge, (+2/+1) may not lie in the gap at all, given the error of the correction for the cell's size. The search stops at a charge of +3, though the defect may have more electrons to lose. So a level may be missing where the Fermi level is low. Runs beyond it were made, but some didn't settle or moved atoms too far out for this cell.", "The charge +1 is stable by only 0.08 eV, which is within this method's error, so it may not be stable at all."]}, "run_times": ["HSE06 single point, with a search for lower states, in our DFT code, 2 runs (48 to 49 atoms): 104 to 456 s each on 8 vCPUs (AMD EPYC, Intel Xeon).", "HSE06 relaxation, with a search for lower states, in our DFT code, 8 runs (48 to 49 atoms): 280 to 1,563 s each on 8 vCPUs (AMD EPYC, Intel Xeon).", "HSE06 band edges of the host in our DFT code, 2 runs (8 atoms): 19 to 24 s each on 16 vCPUs (Intel Xeon).", "HSE06 relaxation of the host's own cell in our DFT code (8 atoms): 38 s on 8 vCPUs (Intel Xeon).", "DD-RSH-CAM single point, with a search for lower states, in our DFT code, 2 runs (48 to 49 atoms): 183 to 452 s each on 8 vCPUs (AMD EPYC, Intel Xeon).", "DD-RSH-CAM relaxation, with a search for lower states, in our DFT code, 8 runs (48 to 49 atoms): 173 to 1,704 s each on 8 vCPUs (AMD EPYC, Intel Xeon).", "DD-RSH-CAM band edges of the host in our DFT code, 2 runs (8 atoms): 24 to 37 s each on 16 vCPUs (Intel Xeon).", "DD-RSH-CAM relaxation of the host's own cell in our DFT code (8 atoms): 96 s on 8 vCPUs (Intel Xeon).", "HSE06 single point of a reference in our DFT code (1 atoms): 12 s on 8 vCPUs (AMD EPYC).", "r²SCAN+rVV10 single point, with a search for lower states, in our DFT code, 4 runs (48 to 49 atoms): 36 to 152 s each on 8 vCPUs (AMD EPYC, Intel Xeon).", "r²SCAN+rVV10 single point of a reference in our DFT code (1 atoms): 4 s on 8 vCPUs (AMD EPYC).", "G₀W₀ of the host in our DFT code (8 atoms): 31 s on 16 vCPUs (Intel Xeon).", "G₀W₀ of a doped supercell in our DFT code, 2 runs (49 atoms): 57 to 59 s each on 16 vCPUs (AMD EPYC)."]}